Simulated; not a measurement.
{"formula": "SnTe", "space_group": "Fm-3m", "property": "the elastic constants, and the bulk, shear and Young's moduli", "method": {"name": "small strains, starting from the crystal as relaxed in r²SCAN", "program": "our DFT code", "run_in": "r²SCAN", "as_run": ["Our DFT code strained the relaxed crystal, in r²SCAN."], "in_general": "The cell is strained slightly along each independent direction, its atoms are relaxed, and the elastic constants are read from the stresses, in the ground state's own method and magnetic order. The moduli are Hill's means for a dense polycrystal at 0 K. They say how a perfect crystal gives at first, and nothing of when it yields or breaks. Our DFT code, VASP or ABINIT gives the forces and stresses, and our own scripts fit the constants to them. Outside our DFT code they also relax the atoms, and they correct VASP's stress for its cutoff."}, "notes": ["Our DFT code strained the relaxed crystal, in r²SCAN."], "caution": "Some of these results are doubtful; see the notes after them.", "values": {"bulk_modulus_in_GPa": 44, "shear_modulus_in_GPa": 31, "Young's_modulus_in_GPa": 75}, "structure": {"cell": {"a": 6.37}, "sites": [["Sn", "4a", 0, 0, 0], ["Te", "4b", 0.5, 0.5, 0.5]], "relaxed_in": "r²SCAN", "starting_structure": "a measured one from the Crystallography Open Database"}, "notes_on_the_results": {"notes": ["Elastic constants in GPa (atoms relaxed under strains of about 1%): C₁₁ = 127, C₁₂ = 2.8, C₄₄ = 18.7.", "A polycrystal, by Hill's mean: bulk modulus 44.1 GPa, shear modulus 31.0 GPa, Young's modulus 75.3 GPa, Poisson's ratio 0.22. The crystal is so anisotropic that the mean is only a rough guide, since Reuss's and Voigt's bounds put the shear modulus between 25.9 and 36.0 GPa."]}, "run_times": {"this_calculation": ["Our DFT code, r²SCAN relaxation in a fixed cell for the elastic constants, 2 runs (2 atoms, 18×18×18 k-mesh, 1 step): 9 to 10 s each on 16 vCPUs (Intel Xeon)."]}}